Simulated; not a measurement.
{"formula": "FrGdCuS3", "space_group": "Cmcm", "property": "relaxed structure and formation energy", "method": {"name": "r²SCAN+rVV10", "program": "dft", "known_error": "On compounds with a large volume per atom in our tests, it missed measured formation enthalpies by 0.06 eV per atom and volumes by 1.7% on average."}, "notes": ["DFT took every step of the relaxation. No distortion of lower symmetry was looked for, except any that an order of spins or orbitals brings, so the crystal may be unstable against one.", "The hull is built from a list of measured and predicted phases of these elements, in the same method. Most of those were relaxed by a learned potential and then loosely by DFT, which in a few left the potential's cell as it was.", "The states at the Fermi level are averaged over about 0.1 eV.", "A label such as S1 counts that element's sites, in the structure's order.", "Our list of phases has no other structure of this formula, so none was compared.", "Nearly all the compounds of Fr from which the hull is built are copies of like elements' compounds, so a missing competing phase is likelier than usual.", "Francium has no stable isotope, so this crystal is radioactive.", "r²SCAN+rVV10 can give a metal moments that are too large, or that the real one lacks, and can choose the wrong order."], "caution": "Some of these results are doubtful; see the notes after them.", "structure": {"cell": {"a": 4.031, "b": 15.068, "c": 10.687}, "sites": [["Fr", "4c", 0, 0.2659, 0.25], ["Gd", "4a", 0, 0, 0], ["Cu", "4c", 0, 0.5473, 0.25], ["S", "4c", 0, 0.9657, 0.25], ["S", "8f", 0, 0.3833, 0.5603]], "relaxed_in": "r²SCAN+rVV10", "before_relaxation": {"source": "a guess, made by putting other elements into another crystal's structure, with its cell estimated from like compounds, by learned potentials and a fit to DFT's volumes", "space_group": "Cmcm", "cell": {"a": 4.043, "b": 15.457, "c": 10.737}, "sites": [["Fr", "4c", 0, 0.2615, 0.25], ["Gd", "4a", 0, 0, 0], ["Cu", "4c", 0, 0.5406, 0.25], ["S", "4c", 0, 0.9588, 0.25], ["S", "8f", 0, 0.3848, 0.5646]]}}, "values": {"formation_energy_eV_per_atom": -1.466, "energy_above_hull_meV_per_atom": 30, "band_gap_eV": 0.0, "states_at_fermi_level_per_eV_per_atom": 0.4, "unenhanced_sommerfeld_coefficient_mJ_per_K2_per_mol_of_atoms": 0.95, "density_g_per_cm3": 5.53, "volume_Å3_per_atom": 27.05, "magnetic_order": "ferrimagnetic", "kind_of_order_is_decided_in_this_method": false, "net_moment_μB_per_formula_unit": 6.0, "dimensions_of_bonding": 3, "is_polar": false, "nearest_neighbours_Å": {"Cu–S": 2.28, "Gd–S": 2.72, "Fr–S": 3.62}, "neighbours": {"Fr": "8 S (2 at 3.62, 4 at 3.64 and 2 at 3.76 Å) [1 more S at 4.52 Å]", "Gd": "6 S (2 at 2.72 and 4 at 2.75 Å) [GdS₆ octahedron, angles 84 to 96°]", "Cu": "4 S (2 at 2.28 and 2 at 2.36 Å) [CuS₄ tetrahedron, angles 104 to 125°]", "S1": "2 Cu at 2.36 Å (117° apart), 2 Gd at 2.72 Å and 2 Fr at 3.62 Å", "S2": "1 Cu at 2.28 Å, 2 Gd at 2.75 Å and 3 Fr (2 at 3.64 and 1 at 3.76 Å)"}, "shortest_distances_of_other_pairs_Å": {"Gd–Cu": 3.42, "Fr–Cu": 3.86}, "lowest_mixture_of_other_formulas": [{"formula": "FrGdS2", "space_group": "P6_3/mmc", "share_of_atoms": 0.435, "formation_energy_eV_per_atom": -2.09, "structure_is_by_analogy": true}, {"formula": "FrCu3S3", "space_group": "Pm-3n", "share_of_atoms": 0.389, "formation_energy_eV_per_atom": -0.59, "structure_is_by_analogy": true}, {"formula": "Gd10S19", "space_group": "P4_2/n", "share_of_atoms": 0.168, "formation_energy_eV_per_atom": -2.096, "structure_is_from": "the Materials Project"}, {"formula": "Fr2S5", "space_group": "P2_12_12_1", "share_of_atoms": 0.008, "formation_energy_eV_per_atom": -0.735, "structure_is_by_analogy": true}], "energy_above_that_mixture_meV_per_atom": 30}, "notes_on_the_results": {"notes": ["Through its 6 S, Gd shares edges with 2 Gd and 4 Cu, and corners with 2 Gd (Gd–S–Gd 158°). Through its 4 S, Cu shares edges with 4 Gd, and corners with 2 Cu (Cu–S–Cu 117°). That count leaves out Fr.", "The formation energy is relative to bcc Fr (a calculated form, as the solid has never been made), ferromagnetic hcp Gd, fcc Cu and orthorhombic S₈.", "The relaxed crystal is itself among the listed phases, one built by analogy with a form of CsCeCuS₃.", "The magnetic order is undecided, since the lowest states are too close to rank with confidence.", "Its bands and formation energy have no values with spin–orbit coupling, since the run with it ended with other moments than the run without, which may or may not be the coupling's doing. Those runs have no gap, with the coupling or without it."]}, "run_times": {"relaxation_and_ground_state": ["r²SCAN+rVV10 single point (12 atoms, 48 k-points, spin-polarised): 6.9 min on 4 vCPUs (Intel Xeon).", "r²SCAN+rVV10 single point, 13 runs (spin-polarised): from 52 s (12 atoms, 144 k-points, light settings) to 25 min (24 atoms, 72 k-points, light settings) on 16 vCPUs (Intel Xeon), summing to 69 min.", "r²SCAN+rVV10 relaxation (12 atoms, 120 k-points, spin-polarised, 8 steps): 4.3 min on 16 vCPUs (Intel Xeon).", "r²SCAN+rVV10 single point with band energies, 2 runs (12 atoms, 288 k-points, spin-polarised): 2.8 min (bands at 16 k-points) and 4.0 min (bands at 150 k-points) on 16 vCPUs (Intel Xeon).", "r²SCAN+rVV10 single point with density of states (12 atoms, 81 k-points, 648-point k-mesh for the density of states, spin-polarised): 2.1 min on 16 vCPUs (Intel Xeon).", "r²SCAN+rVV10+SOC single point with density of states (12 atoms, 81 k-points, 648-point k-mesh for the density of states): 49 min on 16 vCPUs (Intel Xeon).", "Together these used 35 vCPU-hours."]}}